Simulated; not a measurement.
{"formula": "Cs2S2O3·H2O", "space_group": "C2/m", "property": "large polarons", "method": {"name": "r²SCAN, by Fröhlich's model and Feynman's solution of it, from the band masses, the Born charges and the vibrations at Γ", "program": "dft", "known_error": "In our tests on six simple semiconductors and halides, the electrons' coupling lay within 20% of the value that follows from measurements in five (listed by Devreese, arXiv:cond-mat/0004497) and was half of it in CuCl (whose measured phonon we took from memory), and holes, edges of d or f bands and compounds of Pb, Bi or Po weren't tested."}, "notes": ["Masses are in electron masses, at the polar phonons' energy from each band edge, and α is the Fröhlich coupling. The model leaves out short-range forces, which can trap a carrier whatever its α.", "Here k is in the reciprocal vectors of the cell that is given.", "The remaining notes are on the crystal's structure and ground state.", "The gap in r²SCAN is typically 20 to 30% too narrow, by our tests."], "structure": {"cell": {"a": 11.281, "b": 5.82, "c": 11.259, "beta": 95.15}, "sites": [["Cs", "4i", 0.1521, 0, 0.4215], ["Cs", "4i", 0.2289, 0, 0.8509], ["H", "8j", 0.0493, 0.1341, 0.1154], ["S", "4i", 0.4544, 0, 0.1296], ["S", "4i", 0.4665, 0, 0.3119], ["O", "4i", 0.1017, 0, 0.1206], ["O", "4i", 0.4055, 0, 0.6467], ["O", "8j", 0.0926, 0.2906, 0.6488]], "relaxed_in": "r²SCAN", "starting_structure": "a calculated one from the Materials Project"}, "values": {"electron_frohlich_coupling": null, "electron_polaron_binding_meV": null, "electron_polaron_mass_m_e": null, "hole_frohlich_coupling": 18.5, "hole_polaron_binding_meV": null, "hole_polaron_mass_m_e": null, "mean_longitudinal_polar_phonon_meV": 26}, "ground_state": {"method": "r²SCAN", "program": "dft", "energy_above_hull_meV_per_atom": 28, "magnetic_order": "none"}, "notes_on_the_results": {"notes": ["ε∞ is 2.72 and ε₀ is 6.40, and 1/ε∞ − 1/ε₀, as a mean over directions, is 0.211. The longitudinal polar modes that screen most lie between 14 and 123 meV. One mean stands for them only roughly.", "Electrons, at Γ: the conductivity mass is 3.2, and α uses ⟨√m⟩² = 2.3. Summed over the polar modes, α is 7.99, and with a mean phonon of 26 meV the length √(ħ/2mω) is 7.9 Å. The polaron is bound by 254 meV, and its mass is 100. The polaron's binding and mass are unsure, since so strongly coupled a carrier may well trap itself and hop, which a large polaron's model doesn't describe. None of these numbers for the electrons counts as a value, since in r²SCAN another valley at the zone-boundary point k = (0, 0, 0.5), or a flat stretch of the band, lies within 0.05 eV of their edge, and the model leaves that out.", "Holes, at the zone-boundary point k = (0.5, 0.5, 0): the conductivity mass is 13, and α uses ⟨√m⟩² = 12. Summed over the polar modes, α is 18.55, and with a mean phonon of 26 meV the length √(ħ/2mω) is 3.4 Å. The polaron is bound by 1030 meV, and its mass is 30000. By direction and band, the masses run from about 5.7 to 39 or more, so one mass stands for them only roughly. The polaron's binding and mass count as no value, since so strongly coupled a carrier may well trap itself and hop, which a large polaron's model doesn't describe.", "Each band within 0.12 eV of an edge is calculated out to 0.4 Å⁻¹ from it, and interpolated smoothly between the calculated directions. The conductivity mass is from the carriers' mean squared speed in those bands, by Boltzmann's weights. Their kT is set to two fifths of the phonons' energy, so that a parabolic band's current would be carried at that energy.", "For the coupling and the range of masses, a band is taken as a parabola in each direction, which understates α and the polaron's mass where it flattens further out. Where it doesn't reach the phonons' energy, the parabola is fitted where it comes nearest to that, and is rough. In the coupling, a split-off band counts by its Boltzmann factor at 300 K, or is left out if it's over 0.04 eV away and flat in some direction. A polaron's mass is the conductivity mass times the factor that Feynman's whole solution gives for the ellipsoid that best fits its band."]}, "run_times": {"this_property": ["r²SCAN DFPT Γ-point phonons, permittivity and Born charges with their ground state (20 atoms, 24 k-points, further k-points of its own for the field's response): 36 s on 16 vCPUs (AMD EPYC).", "r²SCAN single point with band energies, 5 runs (20 atoms, 24 k-points): from 7 s (bands at 23 k-points) to 14 s (bands at 189 k-points) on 16 vCPUs (AMD EPYC), summing to 51 s.", "Together these used 23 vCPU-minutes."]}}